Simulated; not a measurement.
{"formula": "V2P2O7", "space_group": "C2/m", "property": "electric field gradients and quadrupole couplings", "method": {"name": "r²SCAN+U (U = 1 eV on V)", "program": "dft", "known_error": "In our tests on 74 crystals, none a known magnet or with a U, 83 quadrupole couplings lay typically 10% from the measured ones, but small ones can be far off, and in four salts with nearly degenerate d orbitals Fe's Mössbauer splittings were mostly 1.6 to 3 times too large."}, "notes": ["The gradients are for atoms at rest. Vzz is the tensor's principal value of largest size. A coupling is the size of eQVzz/h, for the isotope's tabulated quadrupole moment Q (Stone, IAEA, INDC(NDS)-0833, 2021). A site's number counts its element's sites in the structure's order.", "The gradients are those of the magnetic state, whose order, uneven filling of the orbitals or slight distortion can give a site a gradient or an asymmetry that the structure's symmetry forbids. Where it makes a site's atoms differ, the largest is given. An NQR line leaves out the hyperfine field of that order, which would split it.", "The remaining notes are on the crystal's structure and ground state.", "In our tests on oxides, the gap in r²SCAN with a U missed measured ones by 0.5 eV on average, and was about as often too wide as too narrow.", "r²SCAN+U can choose the wrong magnetic order, or give one to a crystal that really has none."], "caution": "The crystal's structure or ground state is in some doubt; see the notes after the results.", "structure": {"cell": {"a": 6.56, "b": 8.458, "c": 4.532, "beta": 100.98}, "sites": [["V", "4g", 0, 0.3149, 0], ["P", "4i", 0.2193, 0, 0.4102], ["O", "2c", 0, 0, 0.5], ["O", "4i", 0.3698, 0, 0.711], ["O", "8j", 0.2316, 0.1503, 0.229]], "relaxed_in": "r²SCAN+U (U = 1 eV on V)", "starting_structure": "a calculated one from the Alexandria database"}, "values": {"sites": {"V": {"Vzz_1e21_V_per_m2": 1.77, "asymmetry": 0.03, "Vzz_axis": "at 78° to its shortest bond (to O)", "isotope": "51V", "quadrupole_coupling_size_MHz": 2.22, "highest_NQR_line_MHz": 0.476}, "P": {"Vzz_1e21_V_per_m2": 6.55, "asymmetry": 0.02}, "O1": {"Vzz_1e21_V_per_m2": 15.5, "asymmetry": 0.06, "isotope": "17O", "quadrupole_coupling_size_MHz": 9.59, "highest_NQR_line_MHz": 2.87}, "O2": {"Vzz_1e21_V_per_m2": 9.77, "asymmetry": 0.46, "isotope": "17O", "quadrupole_coupling_size_MHz": 6.05, "highest_NQR_line_MHz": 1.75}, "O3": {"Vzz_1e21_V_per_m2": 9.17, "asymmetry": 0.6, "isotope": "17O", "quadrupole_coupling_size_MHz": 5.67, "highest_NQR_line_MHz": 1.6}}}, "ground_state": {"method": "r²SCAN+U", "program": "dft", "energy_above_hull_meV_per_atom": 23, "magnetic_order": "antiferromagnetic"}, "notes_on_the_results": {"notes": ["By Löwdin's projections, V's d orbitals hold 3.50 electrons, and dxy + dx²−y² − (dxz + dyz)/2 − dz² is 0.00, with z along the axis of Vzz. These counts move charge from anions to cations, so they compare only between sites with like neighbours, and to about 0.03 electron. A positive imbalance makes Vzz more positive, but uneven p orbitals, which aren't counted, often outweigh it.", "The remaining notes are on the crystal's structure and ground state.", "Another structure of this formula, one from the Materials Project in space group P2_1/c, lies 7 meV per atom below the crystal."]}, "run_times": {"this_property": ["r²SCAN+U single point with electric field gradients (22 atoms, 144 k-points, spin-polarised): 14 s on 16 vCPUs (AMD EPYC).", "r²SCAN+U single point (22 atoms, 144 k-points, spin-polarised): 21 s on 16 vCPUs (AMD EPYC).", "Together these used 9.3 vCPU-minutes."]}}